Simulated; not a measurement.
{"formula": "Bi(SO3)F", "space_group": "P2_1/m", "property": "refractive index and optical absorption", "method": {"name": "r²SCAN by independent particles, moved to HSE06's gap, without excitons, local fields, phonons or spin–orbit coupling", "program": "dft", "known_error": "In our tests on 54 crystals with direct gaps over 1.2 eV, it missed the refractive index measured below the gap by 3% on average, while Abbe numbers were about a quarter too high, and absorption near the edge was often only half the measured."}, "notes": ["Local fields, which are strong in a molecule or a molecular ion, would lower the index most along its bonds, and can halve the birefringence. If p, d or f levels of Bi form a band edge, spin–orbit coupling mixes them, which can brighten a weak or forbidden transition, though not one that parity forbids, and can shrink the spread between polarisations.", "The onsets share the error of HSE06's gap. In our tests on 56 compounds of Tl, Pb or Bi, HSE06 without spin–orbit coupling missed the measured gap by 0.5 eV on average, and was usually too wide.", "Coordinates of k are in the reciprocal axes of the conventional cell.", "The remaining notes are on the crystal's structure and ground state.", "With spin–orbit coupling a gap in r²SCAN is usually too narrow, so it needn't be nearer the real one than the gap without."], "caution": "Some of these results are doubtful; see the notes after them.", "values": {"refractive_index_at_long_wavelengths": 1.81, "electronic_permittivity": 3.29, "refractive_index_at_589_nm": 1.85, "refractive_index_at_589_nm_by_polarisation": {"along a": 1.76, "along b": 1.9, "along c": 1.9}, "birefringence_at_long_wavelengths": 0.134, "birefringence_at_589_nm": 0.144, "abbe_number": 30, "onset_of_direct_absorption_at_1_per_μm_eV": 4.81, "onset_above_band_gap_eV": 0.18, "onset_of_direct_absorption_at_10_per_μm_eV": 5.45, "direct_absorption_at_589_nm_per_μm": 0, "efficiency_of_an_ideal_solar_cell_0.5_μm_thick_by_direct_absorption_percent": 0.0}, "structure": {"cell": {"a": 4.555, "b": 7.05, "c": 6.488, "beta": 89.46}, "sites": [["Bi", "2e", 0.0908, 0.25, 0.1566], ["S", "2e", 0.8598, 0.25, 0.6674], ["O", "2e", 0.1033, 0.25, 0.5039], ["O", "4f", 0.0569, 0.5838, 0.1866], ["F", "2e", 0.6208, 0.25, 0.1953]], "relaxed_in": "r²SCAN", "starting_structure": "a calculated one, made by putting other elements into a structure from the Materials Project or the Crystallography Open Database and relaxing it with the learned potential PET-OMat"}, "ground_state": {"method": "r²SCAN", "program": "dft", "energy_above_hull_meV_per_atom": 105, "magnetic_order": "none"}, "notes_on_the_results": {"notes": ["Every transition is moved up by 0.83 eV, which makes the least direct gap 4.68 eV, as in HSE06. The band gap in HSE06 is 4.63 eV, and without phonons nothing is absorbed between the two.", "The transition across r²SCAN's least direct gap, at the zone-boundary point k = (0.5, 0, 0.5), is forbidden or nearly so: its Kane energy 2|p|²/m is under 0.01 eV. The first transition at that point whose mean Kane energy is 1 eV or more lies 1.40 eV higher.", "Some polarisation reaches 1 per μm at 4.78 eV, and at 4.87 eV all of them do, a spread of 0.09 eV. The first polarisation lies at 32° from a and the last at 15° from c, 74° apart.", "Up to 12 eV, the mean ε₂, smoothed, has peaks of 4.5 at 6.7 eV and 4.5 at 7.8 eV.", "Spin–orbit coupling, which is left out, narrows the least direct gap by 1.10 eV, and may move the onsets by as much.", "The remaining notes are on the crystal's structure and ground state.", "Without spin–orbit coupling, a wide gap in r²SCAN of an oxide of Bi is typically within about 10% of the measured edge of absorption."]}, "run_times": {"this_property": ["HSE06 single point with band energies (12 atoms, 24 k-points, bands at 6 k-points): 15 s on 16 vCPUs (AMD EPYC).", "r²SCAN single point with independent-particle optics, 2 runs (12 atoms, 72 k-points): 15 s (1 k-point for the optics, 24 empty bands) and 4.1 min (43 empty bands) on 4 vCPUs (AMD EPYC).", "Together these used 22 vCPU-minutes."]}}